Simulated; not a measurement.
{"formula": "FrNiNbO2F4", "space_group": "C2", "property": "magnetic ground state among collinear orders", "method": {"name": "r²SCAN+U (U = 2.4 eV on Ni)", "program": "dft", "known_error": "On oxides and halides with a U in our tests, it told rightly whether a magnet has a net moment or is an antiferromagnet in 158 of 184, missed measured ordered moments by 0.3 μB on average, and gave an order to 10 of 11 that really have none."}, "notes": ["The moments are spins alone, and a site's is that within a sphere whose radius is about 0.4 of its atom's shortest bond.", "The values with spin–orbit coupling rest on a further run, with no atom moved and the spins started along c. All the others leave it out.", "Nearly all the compounds of Fr from which the hull is built are copies of like elements' compounds, so a missing competing phase is likelier than usual.", "In our tests on five chlorides and bromides, the gap in r²SCAN with a U was up to 1.5 eV too narrow. We have tested no fluoride, whose gap may be several eV too narrow."], "caution": "Some of these results are doubtful; see the notes after them.", "structure": {"cell": {"a": 10.442, "b": 10.627, "c": 7.437, "beta": 134.89}, "sites": [["Fr", "2a", 0, 0, 0], ["Fr", "2b", 0, 0.2562, 0.5], ["Ni", "4c", 0.0006, 0.6228, 0.7513], ["Nb", "4c", 0.2429, 0.3811, 0.2605], ["O", "2a", 0, 0.3112, 0], ["O", "2b", 0, 0.9138, 0.5], ["O", "4c", 0.1891, 0.4993, 0.3673], ["F", "2a", 0, 0.6935, 0], ["F", "2b", 0, 0.5572, 0.5], ["F", "4c", 0.1998, 0.7441, 0.8868], ["F", "4c", 0.2003, 0.4923, 1.0045], ["F", "4c", 0.2027, 0.7465, 0.5064]], "relaxed_in": "r²SCAN+U (U = 2.4 eV on Ni)", "starting_structure": "a guess, made by putting other elements into another crystal's structure, with its cell estimated from like compounds, by learned potentials and a fit to DFT's volumes"}, "values": {"magnetic_order": "antiferromagnetic", "kind_of_order_is_decided_in_this_method": true, "net_moment_μB_per_formula_unit": 0.0, "site_moments_μB": {"Ni": [1.74, -1.74]}, "with_spin_orbit": {"sizes_of_spin_moments_μB": {"Ni": 1.74}}, "without_it_on_the_same_k_points": {"sizes_of_spin_moments_μB": {"Ni": 1.74}}, "list_of_orders": [{"order": "the ground state's order (spins opposed in all of the Ni–Ni pairs at 3.71 Å, all at 3.73 Å, none at 6.47 Å, none at 7.40 Å, 2/3 at 7.45 Å and all at 7.48 Å)", "energy_meV_per_magnetic_atom": -10.3}, {"order": "spins opposed in all of the Ni–Ni pairs at 3.71 Å, all at 3.73 Å, all at 6.47 Å, none at 7.40 Å, none at 7.45 Å and none at 7.48 Å", "energy_meV_per_magnetic_atom": -9.1}, {"order": "spins opposed in none of the Ni–Ni pairs at 3.71 Å, all at 3.73 Å, half at 6.47 Å, all at 7.40 Å, all at 7.45 Å and none at 7.48 Å", "energy_meV_per_magnetic_atom": -6.6}, {"order": "spins opposed in none of the Ni–Ni pairs at 3.71 Å, all at 3.73 Å, half at 6.47 Å, all at 7.40 Å, 1/3 at 7.45 Å and all at 7.48 Å", "energy_meV_per_magnetic_atom": -6.0}, {"order": "parallel spins", "energy_meV_per_magnetic_atom": 0}]}, "ground_state": {"method": "r²SCAN+U", "program": "dft", "energy_above_hull_meV_per_atom": 0}, "notes_on_the_results": {"notes": ["By their coarse meshes of k-points, the list's energies can be several meV off.", "Spins are opposed in all of the Ni–Ni pairs at 3.71 Å and in all at 3.73 Å. The spins form alternating (1 0 −1) layers, 3.7 Å apart.", "This is the lowest state found from ten collinear starts. The list's distances and energies, per Ni, are from rougher runs with fewer k-points, on the structure relaxed from parallel spins. With the full k-points, and relaxed only where that promised a gain, this state lies 10.3 meV per Ni below parallel spins. Relaxing this order promised next to no gain, so its structure is the one to which the parallel start relaxed. The list leaves out further states, from −4.3 up."]}}